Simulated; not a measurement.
{"formula": "Y2O3", "space_group": "Pnma", "property": "point defect", "of": {"defect": "interstitial Li"}, "method": {"name": "HSE06 supercell at one k-point, with the atoms held where r²SCAN left them after a search in PBEsol, and corrected for its size", "program": "VASP 6.6.1, with our DFT code for the band gap and the permittivities, and pydefect 0.10.1 for the correction", "known_error": "This sort of defect wasn't checked systematically, but donors' levels deeper than 0.1 eV were 0.3 eV from measured ones on average, and anion vacancies' 0.5 eV."}, "notes": ["Charges from +1 to −1 were calculated, in a supercell of 120 atoms whose images lie 11.6 Å apart. There, at one mean-value k-point, away from Γ, VASP relaxed eight defect structures with PBEsol, and then, with r²SCAN, the best at each charge that the defect held. A relaxation stops, often at its first step in the second functional, once it is predicted to gain under 4 meV more in the first or 8 meV in the second, and that gain is counted. One that runs out of steps may have up to 50 meV left. The size correction (after Kumagai and Oba) uses a static permittivity of 20 to 31 by axis.", "Only its likeliest places were calculated, so a lower one may have been missed. Only the nearest neighbours are listed, so longer bonds may be left out.", "The remaining notes are on the crystal's structure and ground state.", "The gap in r²SCAN is typically 20 to 30% too narrow, by our tests."], "caution": "Some of these results are doubtful; see the notes after them.", "values": {"host_band_gap_eV": 4.28, "stable_charges": [1, 0], "transition_levels": [{"charges": "+1/0", "above_valence_band_eV": 4.26, "below_conduction_band_eV": 0.02, "kind": "shallow donor"}]}, "structure": {"cell": {"a": 5.975, "b": 3.315, "c": 12.926}, "sites": [["Y", "4c", 0.1822, 0.25, 0.198], ["Y", "4c", 0.2594, 0.25, 0.9492], ["O", "4c", 0.0255, 0.25, 0.3916], ["O", "4c", 0.1287, 0.25, 0.7806], ["O", "4c", 0.3614, 0.25, 0.5631]], "relaxed_in": "r²SCAN", "starting_structure": "a calculated one from the Materials Cloud three-dimensional crystals database, as copied in the data set Massive Atomic Diversity"}, "ground_state": {"method": "r²SCAN", "program": "our DFT code", "energy_above_hull_meV_per_atom": 101, "magnetic_order": "none"}, "notes_on_the_results": {"notes": ["VASP then ran HSE06 on two of the defect's structures and on the perfect cell, with the atoms held. Those are the states that were stable in r²SCAN or might become so, and the hybrid hasn't tested any other charge. The valence-band top is the perfect cell's highest level, moved by r²SCAN's step from its k-point to the true top, and the gap of 4.3 eV is HSE06's by our DFT code.", "As the Fermi level rises through the gap, the defect's charge goes from +1 to 0. (+1/0) is shallow: no deeper state of its electron was found, and a hydrogen-like model with a calculated band mass of 0.68 free-electron masses binds it by roughly 0.016 eV. No negative state was found to be stable in the gap.", "Counting from the valence-band top, the study from r²SCAN's energies, in the same gap, has (+1/0) shallow, about 0.016 eV from the conduction-band bottom by a hydrogen-like model.", "At a charge of +1, it has 4 O at 1.79 to 1.85 Å.", "In HSE06 some of the charge is in a band at a charge of 0, so that state is left out.", "These further numbers aren't settled. A state at a charge of 0 isn't counted, since some of the charge is in a band. If it is counted, then by HSE06's own states, at +1 and 0, (+1/0) lies 0.14 eV inside the conduction band. The energy of so spread an electron depends on the cell. At its one k-point, the perfect crystal's lowest empty level lies 0.31 eV above the conduction-band bottom, and the electron gains up to 0.09 eV by exchange with itself.", "A shallow level's depth isn't the hybrid's own, since the model takes its mass and permittivity from the study in r²SCAN. HSE06 often makes so wide a gap too narrow, by a few tenths of an eV or, in the widest, by over 2 eV, so levels may lie further from one edge or both than is given, and one just inside the true gap may be missed.", "The remaining notes are on the crystal's structure and ground state.", "The crystal lies 101 meV per atom above another structure of this formula, a measured one (COD 1513300) in space group Ia-3."]}, "run_times": {"this_property": ["Our DFT code, r²SCAN single point (20 atoms, 36 k-points): 11 s on 4 vCPUs (AMD EPYC).", "Our DFT code, HSE06 single point with band energies (20 atoms, 24 k-points, bands at 2 k-points): 54 s on 16 vCPUs (AMD EPYC).", "Our DFT code, r²SCAN single point with band energies (20 atoms, 135 k-points, bands at 4 k-points): 18 s on 4 vCPUs (AMD EPYC).", "Our DFT code, r²SCAN DFPT Γ-point phonons, permittivity and Born charges with their ground state (20 atoms, 36 k-points, further k-points of its own for the field's response): 48 s on 16 vCPUs (AMD EPYC).", "pydefect, finite-size charge corrections, 10 runs: 2 to 3 s each on 4 vCPUs (AMD EPYC), summing to 22 s.", "Its runs, timed or not, include those on the perfect crystal, and the semilocal search for the defect's structures."]}}